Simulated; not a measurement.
{"property": "adsorption energy", "adsorbate": "Hf(NEtMe)4", "adsorbate_name": "tetrakis(ethylmethylamido)hafnium", "adsorbate_formula": "C12H32HfN4", "surface": "bare bixbyite Y₂O₃(111)", "series": ["Adsorption of compounds of Hf on bare bixbyite Y₂O₃(111), changing the ligands", "Adsorption of Hf(NEtMe)4 on bare oxides, changing the oxide", "Adsorption of Hf(NEtMe)4 on bixbyite Y₂O₃(111), changing how the surface is ended"], "definition": "The energy of the slab with one adsorbate, less those of the relaxed clean slab and the free adsorbate, so that a negative one means binding. It has no zero-point, thermal or spin–orbit term.", "method": "Plane-wave PAW DFT, with a dipole correction and Gaussian smearing of 0.01 eV, extrapolated to none. r²SCAN+rVV10 relaxed the slabs at a cutoff of 570 eV with the Γ point. rev-vdW-DF2, RPBE-D3, HSE06-D3 and ωB97M-V are self-consistent single points on those structures, at 510 eV (570 for ωB97M-V). D3 is the dftd3 library's, with zero damping for RPBE and Becke–Johnson damping for HSE06. The free adsorbate is in a box, at Γ, relaxed from a conformer that the learned potential OrbMol chose. The DFT code's cutoffs are the middle of a smooth edge, and its single points have its search for lower electronic states. The slab's runs have no spin, and that with the adsorbate was tested for a magnetic state.", "slab": "The slab was cut from the bulk crystal, with 3 trilayers, of which the lowest is held. Its back is bare and relaxed. Its cell has 72 O and 48 Y, and one adsorbate on one side, which is 0.52 per nm².", "search": "The learned potential PET-MAD with D3 and another learned potential proposed poses from 240 starts and 48 further moves. DFT took a few steps in 10 trials, and went on to relax 4. The search was for the whole molecule, and didn't look for its reactions, whose products may lie much lower. Starts were put in contact, so a barrier may lie between the gas and a structure here.", "known_errors": "Against 25 measured energies of small molecules on bare MgO, TiO₂ and ZnO, r²SCAN+rVV10 passed our check. It missed them by 0.12 eV on average (20% of their mean), always binding too strongly, and changes between like cases by 0.08 eV (23%). The other methods' errors in the energies were 9% in rev-vdW-DF2, 17% in RPBE-D3, 24% in HSE06-D3 and 19% in ωB97M-V. None of those adsorbates had Hf, so this case counts as unchecked. In 76 adsorptions of molecules on silicon and, less often, its oxide and nitride, mostly weak ones, the mean differences from our values corrected to CCSD(T) were 8% (0.05 eV) for r²SCAN+rVV10, 10% for rev-vdW-DF2, 12% for ωB97M-V, 15% for RPBE-D3 and 17% for HSE06-D3. In 70 random cases, two searches that were at least as thorough as this one differed by over 0.05 eV in five (by up to 1.2 eV, or about 50%), and in a sixth only one of them found a minimum with the molecule whole. So a lower structure is missed in a few per cent or more. In 25 cases, 1.3 to 2 times the area moved the energy by 0.02 eV on average (1%), and 0.19 at most. In 27 cases on nine crystalline faces, a slab half as thick again moved it by 0.01 eV on average (1%) and 0.08 at most, but on rutile TiO₂(110) the thickness moved it by up to 0.3 eV (12%).", "adsorption_energy_eV": {"r²SCAN+rVV10": -3.28, "rev-vdW-DF2": -2.72, "RPBE-D3": -2.74, "HSE06-D3": -3.6, "ωB97M-V": -3.52}, "agreement": "The 5 functionals agree on the sign. They span 0.88 eV, or 27% of r²SCAN+rVV10's value.", "log10_of_the_desorption_rate_per_s": {"about": "Only an estimate, which takes the binding energy for the barrier. Its prefactor of 1e16 per second is assumed, and could be off by two or three powers of ten. Each 0.1 eV of error in the energy is about another, and r²SCAN+rVV10 mostly binds too strongly, so the true rate is probably higher, and may lie outside the range. A reaction may come first.", "150 °C": {"r²SCAN+rVV10": -23, "range_over_the_functionals": [-27, -16]}, "300 °C": {"r²SCAN+rVV10": -13, "range_over_the_functionals": [-16, -8]}}, "in_r²SCAN+rVV10": {"geometry": {"about": "A bond here is a distance within 0.4 Å of the sum of two covalent radii, or 0.3 Å with H.", "binding": "Its Hf is bonded to 1 O of the surface; 2 of its N are each bonded to 1 Y of the surface.", "bonds_to_the_surface": {"adsorbate Hf (which had bonds to 4 N) to surface O (which had bonds to 3 Y)": {"ang": [2.12], "bond_index_ICOBI": [0.63]}, "adsorbate N (which had bonds to 2 C and 1 Hf) to surface Y (which had bonds to 5 O)": {"ang": [2.51, 2.55], "bond_index_ICOBI": [0.28, 0.29]}}, "height_of_its_lowest_C_over_the_outermost_O_ang": 1.25, "its_most_changed_bonds_free_and_adsorbed_ang": {"Hf–N": [[2.05, 2.215], [2.032, 2.182], [2.038, 2.108], [2.047, 2.033]], "C–N": [[1.448, 1.471], [1.451, 1.47], [1.452, 1.46], [1.45, 1.457]], "C–H": [[1.101, 1.119], [1.103, 1.092], [1.104, 1.112], [1.095, 1.103]]}, "largest_move_in_the_slab_but_for_H_ang": {"O": 0.38}, "shortest_distance_to_its_periodic_images_ang": 5.22}, "parts_of_the_energy_eV": {"straining_the_slab": 0.63, "straining_the_adsorbate": 1.77, "between_its_periodic_images_without_the_slab": -0.01, "joining_the_two_in_those_shapes": -5.67}, "rVV10's_term_within_the_whole_eV": -1.11, "bader_charges_e": {"net_on_the_adsorbate's_atoms": -0.16, "at_its_closest_bonds_before_and_after": {"adsorbate Hf (which had bonds to 4 N)": [2.41, 2.49], "surface O (which had bonds to 3 Y)": [-1.46, -1.45], "adsorbate N (which had bonds to 2 C and 1 Hf)": [-1.27, -1.26], "surface Y (which had bonds to 5 O)": [2.19, 2.21]}}, "dipole_of_the_free_adsorbate_debye": 0.35, "shift_of_the_vacuum_level_on_adsorption_eV": -0.12, "other_relaxed_structures": [{"binding": "Its Hf is bonded to 1 O of the surface; 2 of its N are each bonded to 1 Y of the surface.", "closest_bonds": ["adsorbate Hf (which had bonds to 4 N) to surface O (which had bonds to 3 Y), 2.14 Å", "adsorbate N (which had bonds to 2 C and 1 Hf) to surface Y (which had bonds to 5 O), 2.54 Å"], "energy_from_the_same_zero_eV": -3.17}, {"binding": "Its Hf is bonded to 1 O of the surface; 2 of its N are each bonded to 1 Y of the surface; 1 of its C is bonded to 1 Y of the surface.", "closest_bonds": ["adsorbate Hf (which had bonds to 4 N) to surface O (which had bonds to 3 Y), 2.16 Å", "adsorbate N (which had bonds to 2 C and 1 Hf) to surface Y (which had bonds to 5 O), 2.54 Å"], "energy_from_the_same_zero_eV": -2.71}], "structure": {"about": "In Å, from the slab's nearest atom, with z along the outward normal.", "cell_ang": [[14.966, 0.0, 0.0], [-7.483, 12.961, 0.0], [0.0, 0.0, 32.0]], "adsorbate": ["Hf 0.57 -0.49 1.98", "C 3.05 -0.70 5.54", "C 2.74 -1.53 4.29", "N 1.42 -1.32 3.72", "C 0.41 -1.85 4.62", "H 2.96 0.37 5.33", "H 2.37 -0.94 6.36", "H 4.07 -0.90 5.88", "H 2.87 -2.60 4.55", "H 3.49 -1.31 3.53", "H -0.58 -1.85 4.15", "H 0.63 -2.89 4.92", "H 0.31 -1.26 5.54", "C 4.99 0.27 2.06", "C 3.77 -0.27 1.32", "N 2.49 0.43 1.52", "C 2.58 1.66 2.32", "H 4.87 0.23 3.14", "H 5.19 1.32 1.82", "H 5.88 -0.32 1.80", "H 4.02 -0.27 0.24", "H 3.66 -1.34 1.57", "H 2.91 1.49 3.35", "H 1.60 2.13 2.35", "H 3.25 2.41 1.88", "C 1.80 -3.89 1.61", "C 0.32 -3.75 1.87", "N -0.23 -2.47 1.40", "C -1.67 -2.53 1.55", "H 2.38 -3.19 2.21", "H 2.03 -3.69 0.55", "H 2.15 -4.90 1.85", "H -0.21 -4.57 1.36", "H 0.13 -3.89 2.95", "H -2.15 -1.58 1.29", "H -1.99 -2.79 2.57", "H -2.12 -3.33 0.90", "C -3.17 0.58 3.52", "C -2.05 1.05 2.59", "N -0.71 0.70 3.03", "C -0.36 1.35 4.27", "H -4.14 0.77 3.05", "H -3.16 1.10 4.48", "H -3.09 -0.49 3.72", "H -2.13 2.13 2.43", "H -2.25 0.58 1.63", "H -1.01 1.06 5.10", "H -0.43 2.45 4.17", "H 0.67 1.10 4.56"], "nearest_atoms_of_the_slab": ["O 0.00 0.00 0.00", "O -3.71 -0.16 0.06", "O 7.66 -0.15 0.08", "Y 1.94 0.97 -0.87", "Y 0.08 -2.08 -1.10", "O 5.59 -0.94 -1.72", "O 2.21 -1.36 -1.29", "O 3.96 1.64 -1.55", "Y -2.02 0.75 -0.99", "Y 6.05 1.06 -0.78", "Y 4.13 -2.53 -1.15", "O 3.64 -4.76 -1.31", "Y 1.66 -5.78 -1.17", "O -0.02 -4.26 -1.37", "Y -3.96 -2.17 -0.81", "O 1.78 3.13 -0.41", "O -1.67 2.81 -0.26", "O 5.87 3.21 -0.22", "O -0.06 -6.90 -0.37", "O -3.41 -4.25 -1.57", "O -1.97 -1.51 -1.69", "Y -1.78 -5.73 -0.96", "Y 3.86 3.89 -0.74", "O 5.97 -3.46 -0.36", "Y 7.58 -2.09 -0.97", "O -5.73 -3.39 -0.23"]}}, "orbital_levels_from_the_vacuum_eV": {"about": "A thin slab's edges differ from a thick crystal's, and may be those of either face. An empty level within 1.2 eV of the vacuum is left out.", "r²SCAN+rVV10": {"clean_slab_over_the_whole_zone": {"highest_filled": -5.7, "lowest_empty": -2.19}, "free_adsorbate": {"highest_filled": -4.68}, "with_the_adsorbate_on_the_mesh": {"highest_filled": -4.58, "lowest_empty": -2.01, "shares_of_those_on_the_adsorbate": [0.99, 0.03]}}, "HSE06": {"clean_slab_over_the_whole_zone": {"highest_filled": -6.37, "lowest_empty": -1.99}, "free_adsorbate": {"highest_filled": -5.32}, "with_the_adsorbate_on_the_mesh": {"highest_filled": -5.17, "lowest_empty": -1.84, "shares_of_those_on_the_adsorbate": [0.99, 0.02]}}}, "runs_below": "They are those on the slab with its adsorbate, and any that ran out of memory. The references' had like inputs, and are left out with their warnings. The first steps were stopped after six on purpose, which the DFT code can call a failure.", "run_times": ["relaxations with a learned potential, and not DFT (169 atoms): 69 s on one shared H100.", "search for poses with the learned potential PET-MAD-S 1.6.0 and D3 (169 atoms): 3,589 s on 16 vCPUs (AMD EPYC).", "r²SCAN+rVV10 first steps from several poses in the DFT code, 3 runs (169 atoms): 506 to 1,737 s each on 8 vCPUs (AMD EPYC, Intel Xeon).", "r²SCAN+rVV10 relaxation, 4 runs (169 atoms): 273 to 973 s each on 8 vCPUs (AMD EPYC, Intel Xeon).", "r²SCAN+rVV10 single point, 3 runs (169 atoms): 299 to 359 s each on 16 vCPUs (AMD EPYC).", "rev-vdW-DF2 and RPBE single points (169 atoms): 145 s on 8 vCPUs (Intel Xeon).", "HSE06 single point (169 atoms): 1,332 s on 8 vCPUs (Intel Xeon).", "run in the DFT code that needed more memory: 607 s on 8 vCPUs (Intel Xeon).", "ωB97M-V single point (169 atoms): 2,319 s on 16 vCPUs (Intel Xeon)."]}